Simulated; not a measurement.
{"formula": "YbZn2P2", "space_group": "P-3m1", "property": "Raman spectrum", "method": {"name": "harmonic modes at Γ, from force constants by perturbation theory in r²SCAN", "program": "The DFT code, with our own scripts for the modes and their symmetries", "known_error": "In our tests on 8 metals, half of 23 measured Raman lines were met within 2.1%, but three were 13 to 15% off."}, "notes": ["Only a few kinds of bond are examined in naming a mode's motion, so it may also stretch others.", "The lines' areas aren't calculated.", "The k-points can move a metal's low modes far: in our tests a denser mesh raised one by half in one metal, and made a large imaginary one real in another.", "The values leave out spin–orbit coupling.", "The remaining notes are on the crystal's structure and ground state.", "r²SCAN binds trivalent Yb too weakly, by about 0.6 eV for each Yb atom beyond its usual error, and divalent YbCl₂ by 0.4, in our tests against measurement."], "caution": "Some of these results are doubtful; see the notes after them.", "values": {"lines_allowed_by_symmetry": 4, "strongest_line_cm-1": null, "strongest_line_percent_of_area": null, "strongest_line_efficiency_1e-9_per_cm_per_sr": null, "total_efficiency_1e-9_per_cm_per_sr": null, "lines": [{"frequency_cm-1": 97, "symmetry": "Eg", "kinetic_energy_and_motion": "Zn 80%, P 20%"}, {"frequency_cm-1": 136, "symmetry": "A1g", "kinetic_energy_and_motion": "Zn 99%"}, {"frequency_cm-1": 287, "symmetry": "Eg", "kinetic_energy_and_motion": "P 80%, Zn 20%; stretches Zn–P"}, {"frequency_cm-1": 302, "symmetry": "A1g", "kinetic_energy_and_motion": "P 99%; stretches Zn–P"}], "optical_modes_by_where_symmetry_allows_them": {"Raman": "2A1g + 2Eg", "infrared": "2A2u + 2Eu"}}, "structure": {"cell": {"a": 4.01, "c": 6.617}, "sites": [["Yb", "1a", 0, 0, 0], ["Zn", "2d", "1/3", "2/3", 0.363], ["P", "2d", "1/3", "2/3", 0.7422]], "relaxed_in": "r²SCAN", "starting_structure": "a measured one from the Crystallography Open Database"}, "ground_state": {"method": "r²SCAN", "program": "dft", "energy_above_hull_meV_per_atom": 0, "magnetic_order": "none"}, "notes_on_the_results": {"notes": ["In r²SCAN the crystal has no gap, so any laser would be in resonance.", "A separate calculation of its harmonic spectrum, by frozen waves, found no imaginary mode at its own wavevectors.", "The remaining notes are on the crystal's structure and ground state.", "r²SCAN puts ytterbium's filled 4f states too high, which often closes a gap. In that functional the crystal's electrons nearly fill whole bands, so the real one may well be a semiconductor.", "Spin–orbit coupling takes the ground state's density of states at the Fermi level from 0.15 to 1.23 per eV per atom. So large a change may come from a sharp peak, and is then unreliable."]}, "run_times": {"this_property": ["r²SCAN DFPT Γ-point phonons with their ground state (5 atoms, 1,176 k-points): 3.9 min on 16 vCPUs (Intel Xeon)."]}}